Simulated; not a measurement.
{"formula": "RuRh3Al4", "space_group": "Pmmm", "property": "electric field gradients and quadrupole couplings", "method": {"name": "r²SCAN", "program": "dft", "known_error": "In our tests on 74 crystals, 83 quadrupole couplings of various elements lay typically 10% from the measured ones, and within 25% four times in five, though small ones can be far off."}, "notes": ["The gradients are for atoms at rest. Vzz is the tensor's principal value of largest size. A coupling is the size of eQVzz/h, for the isotope's tabulated quadrupole moment Q (Stone, IAEA, INDC(NDS)-0833, 2021). A site's number counts its element's sites in the structure's order."], "caution": "Some of these results are doubtful; see the notes after them.", "values": {"sites": {"Ru": {"Vzz_1e21_V_per_m2": -6.2, "asymmetry": 0.08, "isotope": "101Ru", "quadrupole_coupling_size_MHz": 68.9, "highest_NQR_line_MHz": 20.6}, "Rh1": {"Vzz_1e21_V_per_m2": 1.39, "asymmetry": 0.46}, "Rh2": {"Vzz_1e21_V_per_m2": 2.46, "asymmetry": 0.13}, "Al1": {"Vzz_1e21_V_per_m2": 0.96, "asymmetry": 0.94, "Vzz_axis": "along c", "isotope": "27Al", "quadrupole_coupling_size_MHz": 3.39, "highest_NQR_line_MHz": 0.905}, "Al2": {"Vzz_1e21_V_per_m2": 0.18, "asymmetry": 0.27, "Vzz_axis": "along b", "isotope": "27Al", "quadrupole_coupling_size_MHz": 0.635, "highest_NQR_line_MHz": 0.188}, "Al3": {"Vzz_1e21_V_per_m2": 0.41, "asymmetry": 0.74, "Vzz_axis": "along b", "isotope": "27Al", "quadrupole_coupling_size_MHz": 1.45, "highest_NQR_line_MHz": 0.401}}}, "structure": {"cell": {"a": 2.985, "b": 4.201, "c": 8.408}, "sites": [["Ru", "1a", 0, 0, 0], ["Rh", "1c", 0, 0, 0.5], ["Rh", "2r", 0, 0.5, 0.254], ["Al", "1f", 0.5, 0.5, 0], ["Al", "1h", 0.5, 0.5, 0.5], ["Al", "2s", 0.5, 0, 0.2454]], "relaxed_in": "r²SCAN", "starting_structure": "a calculated one from the Alexandria database"}, "ground_state": {"method": "r²SCAN", "program": "dft", "energy_above_hull_meV_per_atom": 0, "magnetic_order": "none"}, "notes_on_the_results": {"notes": ["At Al2, a coarser mesh of k-points changes the gradient by 5%.", "By Löwdin's projections, Al1's p orbital along the axis of Vzz holds 0.70 electrons, and the two across it 0.72 each on average; Al2's p orbital along the axis of Vzz holds 0.72 electrons, and the two across it 0.72 each on average; Al3's p orbital along the axis of Vzz holds 0.71 electrons, and the two across it 0.72 each on average. These counts move charge from anions to cations, so they compare only between sites with like neighbours, and to about 0.03 electron. In our tests an imbalance of under 0.2 electron followed the gradient poorly.", "At Ru, Rh1 and Rh2, a coarser mesh of k-points may change the gradient by up to a quarter, or by 0.04 × 10²¹ V/m² where it is small.", "Where the asymmetry is near 1, Vzz's sign and axis say little."]}, "run_times": {"this_property": ["r²SCAN single point with electric field gradients, 2 runs (8 atoms): 10 s (1,760 k-points) and 17 s (3,640 k-points) on 16 vCPUs (AMD EPYC).", "r²SCAN single point (8 atoms, 840 k-points): 23 s on 4 vCPUs (AMD EPYC).", "Together these used 8.7 vCPU-minutes."]}}